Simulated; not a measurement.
{"formula": "Y2CoSn4", "space_group": "Amm2", "property": "orbital make-up of the electronic states", "method": {"name": "r²SCAN, with Löwdin's projections of the states", "program": "our DFT code", "known_error": "In our tests on 61 crystals, our DFT code and VASP agreed within 0.05 eV on a centre and 1 point on a share nine times in ten, but another choice of orbitals often changes a share by 10 to 60% of itself, and typically moves a centre by 0.1 eV, or by 0.3 for an early metal's d and 0.7 for a metal's p."}, "notes": ["Our DFT code projects the states on free atoms' orbitals, made orthogonal by Löwdin's method, and our own script averages over energy, so counts and shares are approximate.", "A shell's centre is the mean energy of the middle 80% of its filled states, over all its element's atoms, and its marks are the means around their 10% and 90% points. Its count includes its share of the bonds, so a formally empty shell has one too.", "Energies are from the Fermi level, and states are counted down to −12 eV, or −17 for Y 4d, Sn 5s and Sn 5p. A shell may have gaps between its marks, so its centre is a mean and needn't be a level. Weight in a distant band can pull a mark far out, and the centre too.", "Densities of states are of both spins, and are converged to about 5%, except beside narrow peaks and in dips. Those at the Fermi level are averaged over about 0.1 eV, so beside a steep edge they take in its tail.", "The rest of the states lies in shells that aren't named, such as most elements' outer s, or in no orbital, as between the atoms. Most metals' empty p shells aren't projected on, so their neighbours' counts and shares take in part of that weight.", "The d shell of Y is wide enough to take in part of the neighbours' states, so its weight in the filled states and at the Fermi level can be too high.", "These states are calculated without spin–orbit coupling, which would split Sn 5p.", "The remaining notes are on the crystal's structure and ground state.", "r²SCAN puts the magnetic metals Cr, Fe and Co too low in energy beside many of their compounds, so one that has been made can seem unstable, most of all where that element is among its competing phases."], "caution": "The crystal's structure or ground state is in some doubt; see the notes after the results.", "values": {"filled_shells": {"Y 4d": {"electrons_per_atom": 2.2, "centre_eV": -2.28, "lower_mark_eV": -7.1, "upper_mark_eV": -0.4}, "Co 3d": {"electrons_per_atom": 8.1, "centre_eV": -1.62, "lower_mark_eV": -3.1, "upper_mark_eV": -0.5}, "Sn 5s": {"electrons_per_atom": 1.4, "centre_eV": -7.67, "lower_mark_eV": -9.9, "upper_mark_eV": -3.7}, "Sn 5p": {"electrons_per_atom": 2.8, "centre_eV": -2.99, "lower_mark_eV": -6.9, "upper_mark_eV": -0.9}}, "states_at_the_fermi_level_per_eV_per_atom": 0.55, "mean_states_per_eV_per_atom_in_ranges_from_the_fermi_level": {"−1.5 to 0 eV": 0.77, "−0.3 to 0 eV": 0.55, "0 to 0.3 eV": 0.5, "0 to 1.5 eV": 0.41}, "shares_at_the_fermi_level_percent": {"Y 4d": 31, "Co 3d": 30, "Sn 5p": 30, "Sn 5s": 6, "the rest": 3}, "states_at_the_fermi_level_per_eV_per_atom_of_its_element": {"Y 4d": 0.59, "Co 3d": 1.14, "Sn 5s": 0.057, "Sn 5p": 0.29}}, "structure": {"cell": {"a": 4.43, "b": 4.448, "c": 16.845}, "sites": [["Y", "2a", 0, 0, 0], ["Y", "2b", 0.5, 0, 0.2093], ["Co", "2a", 0, 0, 0.7963], ["Sn", "2a", 0, 0, 0.3622], ["Sn", "2a", 0, 0, 0.6519], ["Sn", "2b", 0.5, 0, 0.5368], ["Sn", "2b", 0.5, 0, 0.8614]], "relaxed_in": "r²SCAN", "starting_structure": "a guess, made by putting other elements into another crystal's structure, and relaxing or resizing it with learned potentials"}, "ground_state": {"method": "r²SCAN", "program": "our DFT code", "energy_above_hull_meV_per_atom": 50, "magnetic_order": "antiferromagnetic", "kind_of_order_is_decided_in_this_method": false}, "notes_on_the_results": {"notes": ["Within 1.5 eV of the Fermi level the density of states, per eV and atom and averaged over about 0.1 eV, is highest (1.08) at −0.95 eV. Within 1.5 eV of the Fermi level it is lowest (0.32) at +0.90 eV.", "The remaining notes are on the crystal's structure and ground state.", "The magnetic order is undecided, since the lowest states are too close to rank with confidence. Only some starts reach its moments, and DFT often gives such a metal moments that the real one lacks, so this one's may not be real."]}, "run_times": {"this_property": ["Our DFT code, r²SCAN single point with density of states, 3 runs (14 atoms, 1,800-point k-mesh for the density of states, spin-polarised): from 3.3 min (256 k-points) to 5.7 min (1,014 k-points) on 16 vCPUs (AMD EPYC), summing to 13 min."]}}